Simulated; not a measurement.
{"formula": "HfPt6Al", "space_group": "P4/mmm", "property": "orbital make-up of the electronic states", "method": {"name": "r²SCAN, with Löwdin's projections of the states", "program": "our DFT code", "known_error": "In our tests on 61 crystals, our DFT code and VASP agreed within 0.05 eV on a centre and 1 point on a share nine times in ten, but another choice of orbitals often changes a share by 10 to 60% of itself, and typically moves a centre by 0.1 eV, or by 0.3 for an early metal's d and 0.7 for a metal's p."}, "notes": ["Our DFT code projects the states on free atoms' orbitals, made orthogonal by Löwdin's method, and our own script averages over energy, so counts and shares are approximate.", "A shell's centre is the mean energy of the middle 80% of its filled states, over all its element's atoms, and its marks are the means around their 10% and 90% points. Its count includes its share of the bonds, so a formally empty shell has one too.", "Energies are from the Fermi level, and states are counted down to −12 eV, or −17 for Hf 5d and Al 3p. A shell may have gaps between its marks, so its centre is a mean and needn't be a level. Weight in a distant band can pull a mark far out, and the centre too.", "Densities of states are of both spins, and are converged to about 5%, except beside narrow peaks and in dips. Those at the Fermi level are averaged over about 0.1 eV, so beside a steep edge they take in its tail.", "The rest of the states lies in shells that aren't named, such as most elements' outer s, or in no orbital, as between the atoms. Most metals' empty p shells aren't projected on, so their neighbours' counts and shares take in part of that weight.", "These states are calculated without spin–orbit coupling, which would split Hf 5d and Pt 5d."], "structure": {"cell": {"a": 3.961, "c": 7.856}, "sites": [["Hf", "1a", 0, 0, 0], ["Pt", "1c", 0.5, 0.5, 0], ["Pt", "1d", 0.5, 0.5, 0.5], ["Pt", "4i", 0, 0.5, 0.2552], ["Al", "1b", 0, 0, 0.5]], "relaxed_in": "r²SCAN", "starting_structure": "a calculated one from the Alexandria database"}, "values": {"filled_shells": {"Hf 5d": {"electrons_per_atom": 2.9, "centre_eV": -3.91, "lower_mark_eV": -6.6, "upper_mark_eV": -1.2}, "Pt 5d": {"electrons_per_atom": 8.9, "centre_eV": -3.66, "lower_mark_eV": -6.1, "upper_mark_eV": -1.2}, "Al 3p": {"electrons_per_atom": 2.1, "centre_eV": -5.03, "lower_mark_eV": -7.9, "upper_mark_eV": -1.5}}, "states_at_the_fermi_level_per_eV_per_atom": 0.49, "mean_states_per_eV_per_atom_in_ranges_from_the_fermi_level": {"−1.5 to 0 eV": 0.71, "−0.3 to 0 eV": 0.64, "0 to 0.3 eV": 0.35, "0 to 1.5 eV": 0.22}, "shares_at_the_fermi_level_percent": {"Pt 5d": 81, "Hf 5d": 4, "Al 3p": 3, "the rest": 11}, "states_at_the_fermi_level_per_eV_per_atom_of_its_element": {"Hf 5d": 0.16, "Pt 5d": 0.53, "Al 3p": 0.13}}, "ground_state": {"method": "r²SCAN", "program": "our DFT code", "energy_above_hull_meV_per_atom": 0, "magnetic_order": "none"}, "notes_on_the_results": {"notes": ["Within 1.5 eV of the Fermi level the density of states, per eV and atom and averaged over about 0.1 eV, is highest (1.08) at −1.20 eV. Within 1.5 eV of the Fermi level it is lowest (0.061) at +0.55 eV."]}, "run_times": {"this_property": ["Our DFT code, r²SCAN single point with density of states (8 atoms, 405 k-points, 2,601-point k-mesh for the density of states): 14 s on 16 vCPUs (AMD EPYC)."]}}